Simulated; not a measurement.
{"formula": "Ba3O2S", "space_group": "P-3m1", "property": "band gap under pressure", "method": {"name": "r²SCAN, from cells of slightly less and more volume with the shape and atoms relaxed, at 0 K", "program": "dft", "known_error": "In our tests of r²SCAN on nine mostly stiff crystals without moments, the gap's dE/d ln V was on average 1.0 eV from the measured one and its dE/dP 7 meV per GPa, though a soft crystal's error per GPa can be many times that."}, "notes": ["The remaining notes are on the crystal's structure and ground state.", "The gap in r²SCAN is typically 20 to 30% too narrow, by our tests."], "values": {"gap_slope_with_pressure_meV_per_GPa": -27.1, "gap_slope_with_log_volume_eV": 1.67, "least_direct_gap_slope_with_log_volume_eV": 1.93, "hydrostatic_bulk_modulus_GPa": 61.4}, "structure": {"cell": {"a": 4.107, "c": 10.147}, "sites": [["Ba", "1a", 0, 0, 0], ["Ba", "2d", "1/3", "2/3", 0.3024], ["O", "2d", "1/3", "2/3", 0.8487], ["S", "1b", 0, 0, 0.5]], "relaxed_in": "r²SCAN", "starting_structure": "a calculated one from the Open Quantum Materials Database"}, "ground_state": {"method": "r²SCAN", "program": "dft", "energy_above_hull_meV_per_atom": 76, "band_gap_eV": 2.31, "magnetic_order": "none"}, "notes_on_the_results": {"notes": ["With 2% less and more volume (steps of 0.02 in ln V), and the shape and atoms relaxed, the pressure changes by +1.28 and −1.17 GPa, which is a bulk modulus of 61.4 GPa. Each 1% of volume changes a by 0.33% and c by 0.33%.", "The r²SCAN gap changes by −34 meV when squeezed and by +32 meV when stretched, so dE/d ln V is 1.67 eV and dE/dP is −27.1 meV per GPa.", "The least direct gap changes by −40 meV when squeezed and by +37 meV when stretched, so its dE/d ln V is 1.93 eV and its dE/dP is −31.4 meV per GPa."]}, "run_times": {"this_property": ["r²SCAN relaxation in a fixed cell, 5 runs (6 atoms, 243 k-points): from 8 s (1 step) to 15 s (3 steps) on 4 vCPUs (AMD EPYC), summing to 50 s.", "r²SCAN single point with band energies, 3 runs (6 atoms, 72 k-points, bands at 34 k-points): 6 to 7 s each on 4 vCPUs (AMD EPYC), summing to 20 s.", "Together these used 4.7 vCPU-minutes."]}}